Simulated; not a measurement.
{"formula": "Ca2CuF6", "space_group": "Cmce", "property": "dielectric response", "method": {"name": "r²SCAN finite displacements for the vibrations and the Born charges, by forces and Berry phases, and HSE06 perturbation theory for the electronic permittivity, at 0 K, in its magnetic order", "program": "dft", "known_error": "In our tests of this method on magnetic insulators in which HSE06 gave a value, most of them with a U, the electronic permittivity was typically 5% from the measured one (12 crystals, whose mean errors reached 10%), and the static one typically 7% (15, many measured at room temperature, whose mean errors reached 21%)."}, "notes": ["Perturbation theory here doesn't take r²SCAN with spin, so the electronic permittivity is HSE06's, on the same structure.", "The indices and the reflectance, at normal incidence, hold well below the gap and above the vibrations, and the polarisability is by Clausius and Mossotti's relation. A single permittivity is a mean over directions, and the single index and the reflectance follow from the mean electronic permittivity. The principal indices are listed lowest first, and the birefringence is their spread.", "Tensors have x along a and y in the plane of a and b, and a Born tensor is that of the atom at its site's listed position, with a row for each direction of the field. An element's sites are numbered in the structure's order.", "The listed frequencies are harmonic, at Γ and transverse, with each degenerate set given once. Stability away from Γ wasn't calculated.", "The remaining notes are on the crystal's structure and ground state.", "r²SCAN can choose the wrong magnetic order, or give one to a crystal that really has none."], "caution": "The crystal's structure or ground state is in some doubt; see the notes after the results.", "structure": {"cell": {"a": 15.794, "b": 5.411, "c": 5.405}, "sites": [["Ca", "8d", 0.3357, 0, 0], ["Cu", "4a", 0, 0, 0], ["F", "8e", 0.25, 0.2384, 0.25], ["F", "16g", 0.0837, 0.1766, 0.8224]], "relaxed_in": "r²SCAN", "starting_structure": "a guess, made by putting other elements into another crystal's structure, and relaxing or resizing it with learned potentials"}, "values": {"static_permittivity": 6.84, "electronic_permittivity": 2.21, "ionic_permittivity": 4.63, "refractive_index": 1.49, "principal_refractive_indices": [1.481, 1.482, 1.499], "birefringence": 0.018, "reflectance_below_the_gap": 0.038, "electronic_polarisability_Å3_per_formula_unit": 7.94, "static_permittivity_tensor": [[6.47, 0, 0], [0, 7.02, 0], [0, 0, 7.05]], "electronic_permittivity_tensor": [[2.25, 0, 0], [0, 2.19, 0], [0, 0, 2.2]], "born_charges_e": [{"site": "Ca", "mean": 2.42, "tensor": [[2.47, 0, 0], [0, 2.4, 0.12], [0, -0.07, 2.41]]}, {"site": "Cu", "mean": 1.91, "tensor": [[2.09, 0, 0], [0, 1.81, -0.37], [0, -0.37, 1.82]]}, {"site": "F1", "mean": -1.21, "tensor": [[-1.28, 0, 0.04], [0, -1.18, 0], [0.07, 0, -1.18]]}, {"site": "F2", "mean": -1.08, "tensor": [[-1.12, -0.23, 0.24], [-0.24, -1.07, 0.05], [0.24, 0.05, -1.07]]}], "infrared_active_frequencies_cm-1": [108, 110, 125, 128, 169, 196, 199, 208, 220, 226, 229, 250, 258, 296, 304, 314, 316, 344, 492, 493, 523], "permittivity_that_each_adds": [0.27, 0.32, 0.04, 0.11, 0.08, 0.31, 0.09, 0.28, 0.3, 0.04, 0.27, 0.04, 0.71, 0.17, 0.49, 0.21, 0.12, 0.61, 0.06, 0.06, 0.05], "other_optical_frequencies_cm-1": [58, 74, 124, 167, 171, 176, 184, 186, 191, 219, 224, 236, 254, 261, 262, 270, 274, 289, 308, 310, 312, 346, 351, 378, 383, 389, 390, 486, 501, 507], "highest_polar_longitudinal_frequency_cm-1": 568}, "ground_state": {"method": "r²SCAN", "program": "dft", "energy_above_hull_meV_per_atom": 4, "magnetic_order": "ferromagnetic", "kind_of_order_is_decided_in_this_method": false}, "notes_on_the_results": {"notes": ["Of the 4.63 that the ions add to the mean permittivity, 0.71 comes from the vibration at 258 cm⁻¹ (kinetic energy 67% F, 23% Ca and 10% Cu), 0.61 from that at 344 cm⁻¹ (77% F and 18% Ca) and 0.49 from that at 304 cm⁻¹ (78% F and 17% Ca). The lowest vibration that adds 0.1 or more is at 108 cm⁻¹ (73% Cu and 24% F), and adds 0.27. The polar vibrations' mean frequency, weighted by what each adds and taken over inverse squares, is 198 cm⁻¹.", "The lowest optical vibration's kinetic energy is 92% F, and the highest one's 69% F and 29% Cu.", "The structure's symmetry forbids piezoelectricity.", "For comparison, the crystal was relaxed again and calculated wholly in PBEsol, with a U of 7 eV on Cu. Its volume there is 0.7% smaller. Its gap on the k-mesh is then 3.51 eV. That gives a mean electronic permittivity of 2.46 and a static one of 7.91, with the lowest vibration at 48 cm⁻¹. That relaxation, and any run in PBEsol with phonons or Berry phases, count in this record's times, but not in its values.", "The remaining notes are on the crystal's structure and ground state.", "The magnetic order is undecided, since the lowest states are too close to rank with confidence.", "The gap depends on the order: in r²SCAN and on the same k-points, another state, with opposed spins and no net moment, has a gap that is 0.05 eV wider.", "Without a U, the gap in r²SCAN of a compound with moments on an open d shell can be several times too narrow."]}, "run_times": {"this_property": ["r²SCAN finite-difference Γ-point phonons with their ground state (18 atoms, 75 k-points, spin-polarised): 2.0 min on 16 vCPUs (AMD EPYC).", "r²SCAN single point with Berry-phase polarisation, 15 runs (18 atoms, 6×6×6 k-mesh, spin-polarised): 16 to 50 s each on 16 vCPUs (AMD EPYC), summing to 9.7 min.", "HSE06 single point (18 atoms, 24 k-points, spin-polarised): 26 s on 16 vCPUs (AMD EPYC).", "HSE06 DFPT permittivity and Born charges with their ground state (18 atoms, 24 k-points, further k-points of its own for the field's response, spin-polarised): 2.9 min on 32 vCPUs (AMD EPYC).", "PBEsol+U single point, 5 runs (18 atoms, spin-polarised): from 9 s (24 k-points, light settings) to 36 s (200 k-points) on 4 vCPUs (AMD EPYC), summing to 82 s.", "PBEsol+U search for the lowest filling of the orbitals, 2 runs (18 atoms, 15 k-points, spin-polarised, light settings): 9 to 47 s each on 4 vCPUs (AMD EPYC).", "PBEsol+U relaxation (18 atoms, 36 k-points, spin-polarised, 5 steps): 22 s on 4 vCPUs (AMD EPYC).", "PBEsol+U single point with band energies, 2 runs (18 atoms, 200 k-points, spin-polarised): 14 s (bands at 31 k-points) and 17 s (bands at 74 k-points) on 16 vCPUs (AMD EPYC).", "PBEsol+U DFPT Γ-point phonons, permittivity and Born charges with their ground state (18 atoms, 36 k-points, further k-points of its own for the field's response, spin-polarised): 56 s on 16 vCPUs (AMD EPYC).", "Together these used 5.4 vCPU-hours."]}}